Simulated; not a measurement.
{"formula": "PbMnIn2I6", "space_group": "R3", "property": "magnetic ordering temperature, exchange couplings and magnons", "method": {"name": "r²SCAN+U+rVV10 (U = 1.7 eV on Mn) fit to collinear orders' energies, with a classical Monte Carlo", "program": "The DFT code and UppASD 6.0.2", "known_error": "On oxides and fluorides with a U it was mostly too low, and came within a quarter of the measured ordering temperature for 7 of 9 in our first test but only 1 of 11 in a second, where it gave 0.1 to 2 times the measured one, and it was far too high for a ferromagnetic iodide."}, "notes": ["The couplings are from the energies of collinear orders, with the relaxed crystal held. 10 runs were made, in cells of up to 40 atoms. The k-meshes have 8 to 18 points.", "The Curie–Weiss temperature is much rougher than an ordering temperature, and can have the wrong sign where couplings compete.", "With the same couplings, quantum spins S would have mean-field and Curie–Weiss temperatures (S + 1)/S times as large as these classical ones.", "With a U the couplings and magnons may still be too strong. Classical spins order too low, which can hide that in the temperature.", "The values leave out spin–orbit coupling.", "The remaining notes are on the crystal's structure and ground state.", "In our tests on five chlorides and bromides, the gap in r²SCAN with a U was up to 1.5 eV too narrow.", "With spin–orbit coupling a gap in r²SCAN+U+rVV10 is usually too narrow, so it needn't be nearer the real one than the gap without.", "r²SCAN+U+rVV10 can choose the wrong magnetic order, or give one to a crystal that really has none."], "caution": "Some of these results are doubtful; see the notes after them.", "values": {"neel_temperature_K": null}, "structure": {"cell": {"a": 8.304, "c": 20.404}, "sites": [["Pb", "3a", 0, 0, 0], ["Mn", "3a", 0, 0, 0.4983], ["In", "3a", 0, 0, 0.2869], ["In", "3a", 0, 0, 0.7919], ["I", "9b", 0.0129, 0.4108, 0.2407], ["I", "9b", 0.0803, 0.719, 0.0789]], "relaxed_in": "r²SCAN+U+rVV10 (U = 1.7 eV on Mn)", "starting_structure": "a calculated one from the Alexandria database"}, "ground_state": {"method": "r²SCAN+U+rVV10", "program": "dft", "energy_above_hull_meV_per_atom": 75, "magnetic_order": "antiferromagnetic"}, "notes_on_the_results": {"notes": ["The fit is too poor for any of the figures below to be given as a value. Such a misfit comes from couplings of more than two spins, from orbitals that are filled differently in different orders, or from longer couplings than could be fitted.", "They are fitted to E = −Σ J e·e over pairs of unit vectors, so a positive J favours parallel spins. There are 2 couplings, out to 8.3 Å, which take in those of longer bonds. Of the couplings, 1 is too small to tell from none, and taken as none. The fit misses the energies by 1.3 meV per spin, where those energies span 5.6 meV per spin. The spins are Mn 5.0 μB, by the orders' net moments.", "The chief couplings in meV, each with the first atom's number of such neighbours and how their spins lie: Mn–Mn −0.57 (6 at 8.32 Å, 33% opposed).", "All of one atom's couplings add up to: Mn −1.13 meV. In such a sum each counts as positive where it favours this order. In the model, parallel spins lie 1.1 meV per spin above this order, with the structure held.", "Cooled in UppASD, the model ends in another collinear order, 2.3 meV per spin below this order. In that state the Mn–Mn pairs at 8.32 Å that are parallel in this order have a mean cosine of −1.00. The gain is under twice what the fit misses its own energies by, so it doesn't show which state is really lower.", "In a classical Monte Carlo (UppASD) the cooled state orders at 9.5 K, against 13 K in mean field. That state isn't the collinear order that was calculated. The order's stiffness depends on distant couplings, which stand in for all longer ones, so the Monte Carlo's figure is rough. The Curie–Weiss temperature is −13 K.", "The remaining notes are on the crystal's structure and ground state.", "The ground state's band edges weren't searched for again with spin–orbit coupling, so its gap with that may be too wide."]}, "run_times": {"this_property": ["r²SCAN+U+rVV10 single point, 10 runs (spin-polarised): from 68 s (20 atoms, 16 k-points) to 7.0 min (40 atoms, 12 k-points) on 16 vCPUs, summing to 27 min.", "UppASD, classical Heisenberg Monte Carlo temperature scan with the model's ground state (2 spins and 6 couplings per cell, supercells of some thousands of spins): 23 s on 16 vCPUs (AMD EPYC).", "Together these used 7.4 vCPU-hours."]}}